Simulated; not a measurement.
{"formula": "HgSe", "space_group": "F-43m", "property": "relaxed structure and ground state", "method": {"name": "LAK", "program": "VASP 6.6.1", "in_general": "The crystal is relaxed with density functional theory in VASP, a plane-wave PAW code, using LAK, a meta-GGA functional, with spin. DFT starts from a learned potential's guess (PET-MAD or PET-OMat) where that lies near the starting structure, and from the starting structure too where the guess goes far. A few collinear magnetic orders are tried wherever a moment survives, and the relaxation keeps the starting symmetry unless such an order lowers it. All this is at 0 K, for perfectly ordered crystals, without zero-point energy, spin–orbit coupling, a Hubbard U or long-range dispersion forces. VASP gives the energies, forces and stresses, and our own optimiser moves the atoms and the cell, with the stress corrected for the finite cutoff."}, "values": {"volume_Å3_per_atom": 31.36, "density_g_per_cm3": 7.4, "formation_energy_eV_per_atom": -0.071, "band_gap_eV": 0.0, "magnetic_order": "none"}, "structure": {"cell": {"a": 6.307}, "sites": [["Hg", "4a", 0, 0, 0], ["Se", "4c", 0.25, 0.25, 0.25]], "relaxed_in": "LAK", "starting_structure": "a measured one from the Crystallography Open Database", "before_relaxation": {"space_group": "F-43m", "cell": {"a": 6.072}, "sites": [["Hg", "4a", 0, 0, 0], ["Se", "4c", 0.25, 0.25, 0.25]]}}, "measured": ["Measured at an unlisted temperature: a = 6.084 Å (Earley, American Mineralogist 35, 337, 1950; COD 9000047). The relaxed volume is 11.4% larger.", "The calculation began from the structure of COD 1538962 (Inorganic Materials (USSR) 25, 198, 1989)."], "notes_on_the_results": {"notes": ["Relaxed HgSe: space group F-43m, 2 atoms in the primitive cell, 31.36 Å³ per atom, 7.40 g/cm³", "Neighbours: Hg has 4 Se at 2.73 Å [HgSe₄ tetrahedron]. Se has 4 Hg at 2.73 Å.", "Formation energy: −0.071 eV per atom, from fcc Hg (space group Fm-3m, not its usual form) and trigonal Se (space group P3_121).", "Magnetism: no moments. No lower state came from starting with parallel spins.", "Band gap (LAK): none, or under 0.05 eV, as the valence and conduction bands touch or nearly do. The density of states at the Fermi level, averaged over about 0.1 eV, is under 0.02 per eV per atom."]}, "run_times": {"this_calculation": ["VASP, LAK single point, 3 runs (2 atoms, light settings): from 23 s (9×9×9 k-mesh) to 41 s (9×9×9 k-mesh, spin-polarised) on 4 vCPUs (AMD EPYC), summing to 1.7 min.", "The learned potential PET-OMat, finite-difference Hessian to precondition DFT's relaxation, 2 runs (2 atoms): 9 s each on 4 vCPUs (AMD EPYC).", "VASP, LAK relaxation, 2 runs (2 atoms): 1.8 min (9×9×9 k-mesh, 4 steps) and 2.1 min (12×12×12 k-mesh, 3 steps) on 4 vCPUs (AMD EPYC).", "VASP, LAK single point with band energies (2 atoms, 9×9×9 k-mesh, bands at 256 k-points): 89 s on 4 vCPUs (AMD EPYC).", "Together these used 30 vCPU-minutes."]}}